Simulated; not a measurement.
{"what": "One He atom of 15 eV hits bare W(100), along the normal, as an ion from a plasma would", "aimed_at": "point 6 of an evenly scattered sequence", "series": "Other records change one of the energy, the projectile, the angle, the aim and the surface.", "method": "Born–Oppenheimer dynamics on r²SCAN forces from plane-wave PAW DFT in VASP, at a cutoff of 400 eV, with the PAW files W_sv_GW and He_GW, one k-point off Γ, Gaussian smearing of 0.2 eV and no dipole correction. Our script moved the atoms by velocity Verlet, with a varying time step. The slab was relaxed in r²SCAN, to forces of 0.04 eV/Å, and starts at rest, with no thermal or zero-point motion. The He arrives as a neutral atom with 15 eV far from the surface, and stands for an ion that has been neutralised on its way in. The atoms at the slab's back are on weak springs, with friction and a mass of at least 16 daltons, so that they take up the shock as a deep solid would. Atoms over 3.6 Å to the side of the first contact have a weaker friction, which takes up what would have spread sideways, unless the projectile has touched them or they're off their sites. Spin-polarised states are tried as atoms come loose, but only for H and for those with two or more unpaired electrons when free, and not always for fast ones, which can be taken out from 1 Å beyond a bond's length. If a trial's state is lower, and the atom or group that gains the moment is loose, that gets the difference back as motion, having been pulled back by too high a state. Otherwise the difference is lost. Whatever comes clear of the slab is taken out of the cell, and its energy is corrected for the rest of its way by calculating it and the slab apart. The run ends 60 fs after the last atom had 1 eV or was on its way out, or at a limit of time or steps. It goes on for up to 510 fs after the hardest collision while a halogen, or a projectile heavier than He, is driven in and most of the energy is potential, since it may then rebound. If a bond has changed, an atom other than H is over 2 Å from its place, or the slab has gained or lost an atom, it's then relaxed with its back held, which is a sudden quench.", "surface": "The slab was cut from the bulk crystal, with 7 atomic layers. The lowest 2 are held at the bulk's places. The cell is narrower than the usual one, in which the electrons converged too slowly. That should matter little, since He of this energy hardly moves W. For this impact it was thickened by 1.6 Å of its crystal. The cell is W₆₄, over 80 Å², and 11.1 Å thick. Here only 8 atoms count as its back, and the rest are free. In r²SCAN its top layer relaxed into the c(2×2) zigzag, with its atoms 0.28 Å to either side of their ideal places.", "known_errors": "This is one trajectory, and no yield or mean. The first collision changes smoothly with the aim and the energy, but what leaves and what damage stays can change wholly with a shift of a few tenths of an Å, as a real surface's vibrations would bring. The surface is undamaged, where one under a plasma is soon disordered. The electrons stay in their ground state, so an ion's neutralisation energy and any heating of the electrons are left out. Along the part of its path that lies no more than 1 Å outside the slab, Lindhard and Scharff's formula puts the projectile's loss to them at 0.8 eV (5% of its energy), which is only a rough guide for so slow an atom. The usual cells' sizes and frictions were tested with the learned potential NEP89 and a ZBL repulsion, on 780 impacts of Ar at 25 to 75 eV on 13 surfaces, against cells of about 800 to 1,500 atoms, which for the amorphous ones were wider but no deeper. The projectile's fate was the same in 97%, and the energy that it kept differed by a mean 0.4% of the impact's. Where either cell lost an atom off its top, both lost as many in about 70%. The counts of broken bonds differed by 28% of their mean. In r²SCAN this method passed our check against measured scattering and trapping of noble gases on Pt and W, which doesn't test damage or sputtering. For Xe of 4 to 14 eV on Pt(111), the 89 of 96 trajectories that left at the measured angles lost a mean 47% of their energy, against 53% measured at 800 K (Rettner, Barker and Bethune, Phys. Rev. Lett. 67, 2183 (1991), read off a later replot). Their mean error was 11% of the loss, and 34% of its larger changes, of which 94% had the right sign. That met the mark that we had set beforehand. Of He atoms of 8, 15 and 25 eV on W(100), in a narrower cell of 64 atoms with the c(2×2) reconstruction, 0 of 32, 4 of 32, 9 of 32 weren't reflected, which a thin slab and a short run overstate, against 1%, 6%, 20% measured (van Gorkum and Kornelsen, Radiat. Eff. 52, 25 (1980)). That met the mark that we had set beforehand.", "depths": "Depths count down from the host's top, which is the highest atom of its own elements in the slab at rest, outside any loose molecule, and are negative above that. Bonds are judged by distance.", "first_atoms_near_the_line_of_flight_in_r²SCAN": [{"atom": "W", "depth_Å": 0.0, "off_the_line_by_Å": 0.81, "bonded_to": "9 W", "its_shortest_bond_Å": 2.49, "Bader_charge_e": -0.11}, {"atom": "W", "depth_Å": 1.5, "off_the_line_by_Å": 1.67, "bonded_to": "13 W", "its_shortest_bond_Å": 2.49, "Bader_charge_e": 0.07}, {"atom": "W", "depth_Å": 3.1, "off_the_line_by_Å": 0.56, "bonded_to": "14 W", "its_shortest_bond_Å": 2.72, "Bader_charge_e": 0.02}, {"atom": "W", "depth_Å": 4.66, "off_the_line_by_Å": 1.71, "bonded_to": "14 W", "its_shortest_bond_Å": 2.72, "Bader_charge_e": 0.03}], "outcome_in_r²SCAN": "The He is reflected, and keeps 14.12 eV (94.1% of its energy). Nothing else leaves within 100 fs. No bond is left broken or new.", "the_trajectory_in_r²SCAN": {"fs": 100, "steps": 86, "the_projectile's_greatest_depth_Å": -0.54, "its_closest_approaches_Å": {"W": 1.21}, "what_came_clear": [{"what": "He", "through": "the top", "clear_after_fs": 38, "kinetic_energy_far_away_eV": 14.12, "degrees_from_the_normal": 34, "turned_by_degrees": 146, "cost_of_the_rest_of_its_way_when_taken_out_eV": -0.02}], "greatest_kinetic_energy_of_one_of_the_slab's_atoms_eV": {"W": {"in_the_trajectory": 0.44, "from_a_head-on_collision_of_two_free_atoms": 1.25}}, "where_the_energy_is_at_the_end_eV": {"the_motion_of_all_that_left": 14.12, "the_motion_of_all_that_stayed": 0.22, "potential_energy": 0.57, "taken_up_by_friction": 0.03, "lost_by_the_total's_error": 0.05}, "some_steps": {"columns": ["fs", "the projectile's depth, Å", "its kinetic energy, eV", "its nearest atom, Å", "the slab's kinetic energy, eV", "the potential energy, eV"], "rows": [[0.5, -3.42, 14.98, "W 3.52", 0.0, 0.02], [2.9, -2.77, 14.92, "W 2.89", 0.0, 0.08], [5.3, -2.12, 14.78, "W 2.27", 0.0, 0.23], [7.8, -1.47, 13.85, "W 1.68", 0.0, 1.15], [10.6, -0.85, 6.25, "W 1.23", 0.07, 8.79], [11.1, -0.77, 5.65, "W 1.21", 0.13, 9.34], [14.1, -0.6, 11.73, "W 1.64", 0.43, 2.85], [16.8, -0.55, 11.78, "W 2.09", 0.45, 2.8], [22.5, -0.63, 8.41, "W 1.36", 0.48, 6.14], [28.5, -1.54, 13.15, "W 1.98", 0.75, 1.13], [31.1, -2.08, 13.71, "W 2.57", 0.72, 0.59], [36.1, -3.16, 14.07, "W 3.67", 0.65, 0.28], [76.4, null, null, null, 0.3, 0.51]]}}, "the_hardest_collision": {"about": "The step with the greatest force on the projectile, before anything had left. Its potential energy counts from the slab at rest and the projectile far away, and is a single point in each method on r²SCAN's structures. ", "fs": 11.1, "depth_Å": -0.77, "nearest_atom": "W", "distance_Å": 1.21, "r²SCAN_force_eV_per_Å": 39.4, "the_projectile's_kinetic_energy_eV": 5.65, "potential_energy_eV": {"r²SCAN": 9.34, "r²SCAN+rVV10": 9.3, "PBEsol": 8.94, "RPBE": 9.66}, "the_methods'_spread": "0.72 eV, which is 5% of the impact's energy"}, "starting_structure": {"about": "36 atoms at and beneath the first contact, relaxed in r²SCAN. All places are in Cartesian Å, with x and y from the aim, and z from the host's top. The line of flight crosses x = y = 0 at z = 2.00.", "cell": [[0.0, 8.942, 0.0], [-8.942, -4.471, 0.0], [0.0, 0.0, 25.1]], "atoms": ["W 0.11 0.81 0.00", "W -2.10 -1.99 0.00", "W 2.37 -1.99 0.00", "W -2.10 2.48 0.00", "W 2.37 2.49 0.00", "W 0.10 -3.67 0.00", "W -4.37 0.81 0.00", "W 4.58 0.81 0.00", "W 0.12 -1.67 -1.50", "W -2.11 0.49 -1.50", "W 2.36 0.49 -1.50", "W 0.12 2.80 -1.50", "W -2.11 -3.98 -1.50", "W 2.36 -3.98 -1.50", "W -4.35 -1.67 -1.50", "W 4.59 -1.67 -1.50", "W 0.12 0.54 -3.10", "W -2.11 -1.72 -3.10", "W 2.36 -1.72 -3.10", "W -2.11 2.75 -3.10", "W 2.36 2.75 -3.10", "W 0.12 -3.93 -3.10", "W -4.35 0.55 -3.10", "W 4.59 0.55 -3.10", "W 0.12 -1.70 -4.66", "W -2.11 0.53 -4.66", "W 2.36 0.53 -4.66", "W 0.12 2.77 -4.66", "W -2.11 -3.94 -4.66", "W 2.36 -3.94 -4.66", "W -4.35 -1.70 -4.66", "W 4.60 -1.70 -4.66", "W 0.13 0.54 -6.27", "W -2.11 -1.70 -6.27", "W 2.37 -1.70 -6.27", "W -2.11 2.77 -6.27"]}, "run_times": ["r²SCAN relaxation in VASP, 3 runs (64 atoms): 2,251 to 3,655 s each on 32 vCPUs (AMD EPYC).", "single points of a free atom or molecule in VASP, in several spin states (r²SCAN) (1 atoms): 33 s on 16 vCPUs (AMD EPYC).", "a leg of a r²SCAN trajectory in VASP (65 atoms): 11,395 s on 32 vCPUs (AMD EPYC).", "single points in VASP (r²SCAN, r²SCAN+rVV10, PBEsol, RPBE), 2 runs (64 to 65 atoms): 1,292 to 1,645 s each on 32 vCPUs (AMD EPYC, Intel Xeon).", "single points of a free atom or molecule in VASP, in several spin states (r²SCAN, r²SCAN+rVV10, PBEsol, RPBE) (1 atoms): 79 s on 16 vCPUs (AMD EPYC).", "r²SCAN single point in VASP, with Bader's charges by critic2 (64 atoms): 726 s on 32 vCPUs (Intel Xeon)."]}